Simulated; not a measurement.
{"film": "amorphous SiOₓ with x = 1.75", "guest": "W", "method": "Plane-wave PAW DFT in our DFT code, at Γ, in fixed periodic cells with one added atom of the guest. Many starts were proposed by a learned potential, and r²SCAN found every structure here, with a cutoff of 330 eV, coarse grids and a held total spin. Energies are single points at those structures, with a free spin and the program's search for lower electronic states, in r²SCAN, r²SCAN+rVV10 and PBEsol at 570 eV, and in HSE06 and DD-PBE0 at 510 eV. (The cutoffs are smooth, and the program's warnings quote their upper ends, 10% higher.) Another method may prefer another site, spin or path than r²SCAN's. DD-PBE0 is PBE0 with 1/ε∞ of exact exchange, here 0.43. A full shell with a wide gap was tested for a magnetic state only in r²SCAN. There is no spin–orbit coupling, and no thermal or zero-point term. A cell's highest filled and lowest empty Kohn–Sham levels are given where they lie at the guest, shifted for its images, which can put them outside the gap.", "cells": "The film is modelled by 5 periodic cells, with no surface, which were chosen from 12 for a low energy and a wide gap. Each was built from chosen groups, with no dangling bond, by Wooten, Winer and Weaire's bond switching on our own rough springs, at a chosen 2.2 g/cm³, so its chemistry is assumed, and a deposited film has more defects. The learned potential PET-MAD-S 1.6 then relaxed each, with or without a brief anneal, and kept whichever of 30 or more local disturbances lowered it, and r²SCAN+rVV10 relaxed it to zero stress. This record uses 2 of them.", "check_against_measurements": "We found no measured energy of solution or charge level to check these against. Ten ions' bonds in silica, two silicate glasses and As₂Se₃ were a mean of 3.7% from those in X-ray absorption, and mostly too long, which missed our mark of 3%. The measured ions have compensating charges nearby, which these lack, and six are in a glass of another composition.", "known_errors": "Cells scatter by a median 0.14 eV, and in 10 trials another seed's first search moved the stablest energy by a mean of 0.15 eV (each about 6% of a typical one), and at worst by 0.65 eV. In cells four times as large, 9 energies at charge +1 moved by a mean of 0.02 eV (about 1%), 16 at +2 by 0.10 eV (2%), and 10 at higher charges by 0.25 eV (5%), and at worst by 0.53 eV. About a tenth of charged sites have a potential that is centred away from the guest, and can be further off. VASP's r²SCAN, at the same structures, differed from 21 energies of solution by a mean of 0.04 eV (1.5%). A search twice as hard found a site over 0.1 eV lower for 16 of 81 charges, and ended that much higher for 3. Real films have rarer and deeper sites, and other defects, than a few small cells do, and their density may differ.", "film_alone": {"atoms_in_a_cell": {"Si": 40, "O": 70}, "density_g_per_cm3": 2.28, "r²SCAN_permittivity_at_Γ_as_a_median_of_three_cells": {"static": 4.16, "optical": 2.35}, "gap_at_Γ_eV": {"r²SCAN": 4.88, "r²SCAN+rVV10": 4.83, "PBEsol": 4.38, "HSE06": 5.78, "DD-PBE0": 8.06}}, "definitions": "An energy of solution is that of moving one atom from its own crystal (bcc W, relaxed in each semilocal method on a dense mesh), or from the vacuum, to the lowest site found in a cell. Any electrons go to or from the middle of that method's gap. A real contact sets another Fermi level, and each eV higher adds the charge × 1 eV, so a negative energy needn't mean that the metal dissolves. A charge is the whole cell's, and needn't be the guest's oxidation state. Its images are corrected by Kumagai and Oba's scheme. Charges from 0 to +3 were tried. A learned potential relaxed over 100 starts in a cell, in its voids and its bonds, and at each charge r²SCAN relaxed the lowest few and some others. The guest replaces no atom, so a slow reaction with the film could end lower. A charge has values only if r²SCAN leaves no loose electron, hole or spin in the film in at least half of the cells, though the film's own bonds may take up or give a pair of electrons. A level under 0 or over the gap lies in a band. Two of the film's atoms count as bonded up to 0.33 Å over their covalent radii's sum, unless both are Si, Ge, B or P and they share two or more N, O or C neighbours. A bond is listed as broken or made only if their distance also changes by over 0.5 Å, and a metal's contacts with metals, Si or Ge aren't listed.", "stablest_charge_at_mid-gap": {"r²SCAN": "0", "r²SCAN+rVV10": "0", "PBEsol": "0", "HSE06": "0", "DD-PBE0": "0"}, "its_mean_energy_of_solution_eV": {"from_its_crystal": {"r²SCAN": 5.32, "r²SCAN+rVV10": 5.33, "PBEsol": 5.17}, "from_the_free_atom": {"r²SCAN": -2.61, "r²SCAN+rVV10": -3.02, "PBEsol": -3.98, "HSE06": -2.08, "DD-PBE0": -1.36}}, "references'_moments_μB": {"the_free_atom": 6.0}, "mean_charge_levels_over_the_valence_edge_eV": {"r²SCAN": {"+3/+2": -0.71, "+2/+1": 0.86, "+1/0": 1.04}, "r²SCAN+rVV10": {"+3/+2": -0.68, "+2/+1": 0.85, "+1/0": 1.04}, "PBEsol": {"+3/+2": -0.59, "+2/0": 0.36}, "HSE06": {"+3/+2": -0.2, "+2/+1": 1.63, "+1/0": 1.68}, "DD-PBE0": {"+3/+2": 0.9, "+2/+1": 3.23, "+1/0": 3.28}}, "methods_agree_on": {"the_stablest_charge": true, "the_sign_from_its_crystal": true, "the_sign_from_the_free_atom": true}, "by_charge": {"0": {"mean_from_its_crystal_eV": {"r²SCAN": 5.32, "r²SCAN+rVV10": 5.33, "PBEsol": 5.17}, "mean_from_the_free_atom_eV": {"r²SCAN": -2.61, "r²SCAN+rVV10": -3.02, "PBEsol": -3.98, "HSE06": -2.08, "DD-PBE0": -1.36}, "r²SCAN_lowest_sites": {"cell 1": {"from_its_crystal_eV": 5.26, "film's_bonds_changed": {"broken": {"Si–O": 3}}, "neighbours_Å": "O 1.71, O 1.91, O 2.39, Si 2.52, Si 2.56, Si 2.59", "cell's_moment_μB": 0, "highest_filled_level": {"over_the_film's_valence_edge_eV": 0.79, "share_on_the_guest": 0.28}, "lowest_empty_level": {"over_the_film's_valence_edge_eV": 3.16, "share_on_the_guest": 0.46}, "atoms_within_3.6_Å_of_the_guest_xyz": "O 0.33 0.32 -1.64; O 0.21 0.74 1.75; O -1.16 2.08 -0.22; Si 2.35 -0.73 0.57; Si -0.02 -2.56 -0.13; Si -2.50 -0.60 0.31; Si -2.74 1.59 -0.34; O 1.28 2.94 0.24; O -2.64 -0.75 1.95; Si -0.16 3.38 -0.35; O 3.27 0.60 0.75; Si 0.17 0.75 3.37; O 2.40 -1.54 1.97; O 3.06 -1.62 -0.59"}, "cell 2": {"from_its_crystal_eV": 5.37, "film's_bonds_changed": {"broken": {"Si–Si": 1, "Si–O": 2}, "made": {"Si–Si": 1}}, "neighbours_Å": "O 1.88, O 1.91, Si 2.34, Si 2.44, Si 2.60", "cell's_moment_μB": 0, "highest_filled_level": {"over_the_film's_valence_edge_eV": 1.09, "share_on_the_guest": 0.32}, "lowest_empty_level": {"over_the_film's_valence_edge_eV": 2.75, "share_on_the_guest": 0.6}, "atoms_within_3.6_Å_of_the_guest_xyz": "O 1.00 0.46 -1.53; O -1.46 0.81 0.92; Si 1.00 -2.05 0.51; Si 1.81 1.08 1.23; Si -0.95 -1.68 1.74; O 1.71 2.57 0.56; O 1.35 1.25 2.78; O 0.04 -3.00 1.49; Si 2.23 0.57 -2.59; Si -2.71 1.53 1.74"}}}, "+1": {"mean_from_its_crystal_eV": {"r²SCAN": 6.71, "r²SCAN+rVV10": 6.71, "PBEsol": 7.06}, "mean_from_the_free_atom_eV": {"r²SCAN": -1.21, "r²SCAN+rVV10": -1.65, "PBEsol": -2.08, "HSE06": -0.87, "DD-PBE0": -0.62}, "r²SCAN_lowest_sites": {"cell 1": {"from_its_crystal_eV": 6.85, "charge_correction_in_that_eV": 0.38, "film's_bonds_changed": {"broken": {"Si–O": 3}, "made": {"Si–O": 1}}, "neighbours_Å": "O 1.82, O 1.86, Si 2.32, Si 2.40", "cell's_moment_μB": 1.0, "guest's_Hirshfeld_moment_μB": 0.57, "highest_filled_level": {"over_the_film's_valence_edge_eV": -0.1, "share_on_the_guest": 0.42}, "lowest_empty_level": {"over_the_film's_valence_edge_eV": 1.27, "share_on_the_guest": 0.43}, "atoms_within_3.6_Å_of_the_guest_xyz": "O -1.57 -0.20 0.90; O 1.57 -0.08 1.00; Si -0.11 2.12 -0.94; Si -0.65 -0.13 -2.31; Si -2.89 -1.17 0.70; Si 2.47 1.08 1.77; O -0.93 3.21 -0.11; O 0.56 -0.18 -3.33; O -2.93 -1.65 -0.83; O 1.55 2.31 2.24"}, "cell 2": {"from_its_crystal_eV": 6.57, "charge_correction_in_that_eV": 0.4, "film's_bonds_changed": {"broken": {"Si–O": 1}}, "neighbours_Å": "O 1.86, O 2.14, Si 2.52, O 2.65", "cell's_moment_μB": 3.0, "guest's_Hirshfeld_moment_μB": 2.64, "highest_filled_level": {"over_the_film's_valence_edge_eV": 0.23, "share_on_the_guest": 0.67}, "lowest_empty_level": {"over_the_film's_valence_edge_eV": 1.33, "share_on_the_guest": 0.69}, "atoms_within_3.6_Å_of_the_guest_xyz": "O -0.01 -0.28 1.84; O 0.96 -0.34 -1.88; Si -0.75 2.34 0.56; O 0.71 -2.46 -0.68; O -2.13 1.76 1.26; Si 1.68 -1.87 -1.84; Si 0.68 -0.15 3.31; O 0.33 2.17 -2.64; Si 1.14 0.88 -3.14; O -1.03 3.28 -0.77"}}}, "+2": {"mean_from_its_crystal_eV": {"r²SCAN": 8.3, "r²SCAN+rVV10": 8.27, "PBEsol": 8.82}, "mean_from_the_free_atom_eV": {"r²SCAN": 0.37, "r²SCAN+rVV10": -0.09, "PBEsol": -0.33, "HSE06": 0.39, "DD-PBE0": 0.18}, "r²SCAN_lowest_sites": {"cell 1": {"from_its_crystal_eV": 8.43, "charge_correction_in_that_eV": 1.46, "film's_bonds_changed": "none", "neighbours_Å": "O 2.14, O 2.15, O 2.22, O 2.35, O 2.57", "cell's_moment_μB": 4.0, "guest's_Hirshfeld_moment_μB": 3.32, "highest_filled_level": {"over_the_film's_valence_edge_eV": -0.75, "share_on_the_guest": 0.75}, "lowest_empty_level": {"over_the_film's_valence_edge_eV": 1.75, "share_on_the_guest": 0.6}, "atoms_within_3.6_Å_of_the_guest_xyz": "O -0.97 1.09 -1.57; O 1.43 -1.37 0.83; O 0.42 -1.64 -1.44; O -0.38 1.44 1.81; O 2.11 1.41 -0.41; Si 1.23 -2.63 -0.30; Si -2.14 2.07 -0.85; Si -1.97 1.90 1.44; Si 2.79 -0.80 1.68; Si 2.88 1.42 1.05; Si -0.27 1.29 -3.14; Si 0.00 -1.78 -3.12"}, "cell 2": {"from_its_crystal_eV": 8.17, "charge_correction_in_that_eV": 1.51, "film's_bonds_changed": "none", "neighbours_Å": "O 2.14, O 2.15, O 2.18, O 2.19", "cell's_moment_μB": 4.0, "guest's_Hirshfeld_moment_μB": 3.38, "highest_filled_level": {"over_the_film's_valence_edge_eV": -1.09, "share_on_the_guest": 0.74}, "lowest_empty_level": {"over_the_film's_valence_edge_eV": 1.24, "share_on_the_guest": 0.59}, "atoms_within_3.6_Å_of_the_guest_xyz": "O -1.49 1.06 -1.11; O 1.44 -1.07 -1.19; O -1.56 0.69 1.35; O 1.56 -0.86 1.27; Si 2.60 -1.32 0.02; Si -2.50 1.52 0.19; Si 0.65 -1.23 2.70; Si -1.65 -0.61 2.48; Si 0.91 -1.91 -2.61; O -0.49 -2.58 -2.10; O -2.63 -1.60 1.67"}}}, "+3": {"mean_from_its_crystal_eV": {"r²SCAN": 11.45, "r²SCAN+rVV10": 11.36, "PBEsol": 11.59}, "mean_from_the_free_atom_eV": {"r²SCAN": 3.53, "r²SCAN+rVV10": 3.01, "PBEsol": 2.45, "HSE06": 3.48, "DD-PBE0": 3.31}, "r²SCAN_lowest_sites": {"cell 1": {"from_its_crystal_eV": 11.5, "charge_correction_in_that_eV": 3.39, "film's_bonds_changed": "none", "neighbours_Å": "O 2.10, O 2.12, O 2.21, O 2.21, O 2.25, O 2.34", "cell's_moment_μB": 3.0, "guest's_Hirshfeld_moment_μB": 2.48, "highest_filled_level": {"over_the_film's_valence_edge_eV": -2.46, "share_on_the_guest": 0.53}, "lowest_empty_level": {"over_the_film's_valence_edge_eV": -0.25, "share_on_the_guest": 0.7}, "atoms_within_3.6_Å_of_the_guest_xyz": "O 0.24 0.21 2.08; O -2.08 -0.18 -0.38; O 0.39 -0.78 -2.03; O 0.37 -2.18 -0.04; O -1.16 1.91 0.27; O 2.09 0.84 0.62; Si 1.44 1.41 2.06; Si 0.59 -2.43 -1.68; Si -2.62 1.45 -0.53; Si -0.62 -3.07 1.06; Si -0.35 -0.98 3.19; O -2.08 -2.58 0.59; Si -2.95 -1.65 -0.38; O 0.65 2.78 1.86; O -0.10 -2.41 2.44; Si -0.39 3.34 0.78; O 0.46 1.64 -3.06; Si 0.88 0.12 -3.40"}, "cell 2": {"from_its_crystal_eV": 11.41, "charge_correction_in_that_eV": 3.31, "film's_bonds_changed": "none", "neighbours_Å": "O 2.08, O 2.09, O 2.10, O 2.15, O 2.20", "cell's_moment_μB": 3.0, "guest's_Hirshfeld_moment_μB": 2.5, "lowest_empty_level": {"over_the_film's_valence_edge_eV": -0.65, "share_on_the_guest": 0.66}, "atoms_within_3.6_Å_of_the_guest_xyz": "O 1.16 -0.97 1.43; O 1.12 0.31 -1.74; O 0.29 1.27 1.64; O -1.05 -1.57 -1.02; O -1.26 0.78 -1.63; Si 0.04 1.44 -2.44; Si 1.10 0.16 2.67; Si -2.06 -0.70 -2.04; O 1.04 -2.78 -0.26; Si -0.53 -3.12 -0.52; Si 1.99 -2.50 1.04; Si 0.47 3.01 1.45; Si 2.20 -0.71 -2.66; O 0.38 2.94 -2.04"}}}}, "doubts": ["Some of these results are doubtful; see the notes after them."], "notes_on_the_results": {"doubts": ["No lower charge than the stablest was tried.", "At charge +1, the cells' sites rank quite differently in DD-PBE0 than in r²SCAN, so the mean there is probably too high, and its levels unsure."]}, "run_times": ["the guest's starting places, by geometry alone, 2 runs: 7 s each on 4 vCPUs (AMD EPYC 9755).", "relaxations with a learned potential, and not DFT, 16 runs (111 atoms): 3 to 15 s each on one shared H100.", "relaxations at each charge, in r²SCAN at the searches' cutoff, in our DFT code, 2 runs (111 atoms): 198 to 252 s each on one H100.", "single points in r²SCAN, then r²SCAN+rVV10, then PBEsol, with the search for lower states, in our DFT code, 10 runs (110 to 111 atoms): 52 to 405 s each on 8 vCPUs (AMD EPYC, AMD EPYC 9755).", "single points in HSE06, then DD-PBE0, with the search for lower states, in our DFT code, 2 runs (110 atoms): 16 to 18 s each on one H200.", "relaxations at each charge, in r²SCAN at the searches' cutoff, in our DFT code, 2 runs (111 atoms): 821 to 1,073 s each on 4 vCPUs (AMD EPYC 9755).", "single points in HSE06, then DD-PBE0, with the search for lower states, in our DFT code, 8 runs (111 atoms): 29 to 44 s each on one H100.", "relaxations of the film with the guest taken out, in r²SCAN at the searches' cutoff, in our DFT code, 2 runs (110 atoms): 285 s each on 4 vCPUs (AMD EPYC 9755).", "single points in r²SCAN, with the search for lower states, in our DFT code (110 atoms): 54 s on 8 vCPUs (AMD EPYC 9755).", "the free atom in r²SCAN, in our DFT code (1 atoms): 44 s on 8 vCPUs (AMD EPYC).", "the free atom in r²SCAN+rVV10, in our DFT code (1 atoms): 45 s on 8 vCPUs (AMD EPYC).", "the free atom in PBEsol, in our DFT code (1 atoms): 18 s on 8 vCPUs (AMD EPYC).", "the free atom in HSE06, in our DFT code (1 atoms): 46 s on 8 vCPUs (AMD EPYC).", "the free atom in DD-PBE0, in our DFT code (1 atoms): 90 s on 8 vCPUs (AMD EPYC 9755).", "the guest's own crystal, relaxed in r²SCAN, in our DFT code (1 atoms): 10 s on 8 vCPUs (AMD EPYC).", "the guest's own crystal, relaxed in r²SCAN+rVV10, in our DFT code (1 atoms): 9 s on 8 vCPUs (AMD EPYC).", "the guest's own crystal, relaxed in PBEsol, in our DFT code (1 atoms): 8 s on 8 vCPUs (AMD EPYC)."]}